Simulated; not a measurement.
{"formula": "C4H10Cl4O2W", "space_group": "Cc", "property": "band gap and magnetic moments under pressure", "method": {"name": "r²SCAN+rVV10, from cells of slightly less and more volume with the shape and atoms relaxed, at 0 K", "program": "dft", "known_error": "In our tests of r²SCAN on nine mostly stiff crystals without moments, the gap's dE/d ln V was on average 1.0 eV from the measured one and its dE/dP 7 meV per GPa, though a soft crystal's error per GPa can be many times that, and those tests say nothing of a magnet's slopes."}, "notes": ["Its molecules, chains or layers are only weakly bound to one another, so the modulus, and any slope per GPa, is rough.", "The slopes leave out spin–orbit coupling, which can change them.", "The remaining notes are on the crystal's structure and ground state.", "Without a U, the gap in r²SCAN+rVV10 of a compound with moments on an open d shell can be several times too narrow.", "The magnetic orders were compared without spin–orbit coupling, which is strong on W, and can change which is lowest.", "r²SCAN+rVV10 can choose the wrong magnetic order, or give one to a crystal that really has none."], "caution": "Some of these results are doubtful; see the notes after them.", "values": {"gap_slope_with_pressure_meV_per_GPa": -27.0, "gap_slope_with_log_volume_eV": 0.32, "least_direct_gap_slope_with_log_volume_eV": 0.23, "log_moment_slope_with_log_volume": 0.02, "hydrostatic_bulk_modulus_GPa": 11.8}, "structure": {"cell": {"a": 8.067, "b": 11.187, "c": 11.489, "beta": 89.55}, "sites": [["W", "4a", -0.0001, 0.23, 0.0021], ["H", "4a", 0.0095, 0.3128, 0.4986], ["H", "4a", 0.082, 0.1132, 0.4011], ["H", "4a", 0.1065, 0.2068, 0.5925], ["H", "4a", 0.1088, 0.4664, 0.623], ["H", "4a", 0.1733, 0.2397, 0.33], ["H", "4a", 0.2133, 0.3588, 0.7135], ["H", "4a", 0.2841, 0.0184, 0.8463], ["H", "4a", 0.3262, 0.4791, 0.6472], ["H", "4a", 0.3888, 0.0932, 0.2615], ["H", "4a", 0.4983, 0.015, 0.3732], ["C", "4a", 0.1224, 0.2619, 0.5145], ["C", "4a", 0.1682, 0.1878, 0.4104], ["C", "4a", 0.2234, 0.4174, 0.6378], ["C", "4a", 0.3792, 0.9493, 0.8467], ["O", "4a", 0.2571, 0.3455, 0.5353], ["O", "4a", 0.332, 0.1395, 0.4322], ["Cl", "4a", 0.1513, 0.0743, 0.0816], ["Cl", "4a", 0.2378, 0.3386, 0.9584], ["Cl", "4a", 0.4497, 0.1731, 0.6797], ["Cl", "4a", 0.478, 0.3588, 0.3179]], "relaxed_in": "r²SCAN+rVV10", "starting_structure": "a measured one from the Crystallography Open Database"}, "ground_state": {"method": "r²SCAN+rVV10", "program": "dft", "energy_above_hull_meV_per_atom": 163, "band_gap_eV": 0.54, "band_gap_with_spin_orbit_eV": 0.54, "magnetic_order": "ferromagnetic", "kind_of_order_is_decided_in_this_method": false}, "notes_on_the_results": {"notes": ["With 2% less and more volume (steps of 0.02 in ln V), and the shape and atoms relaxed, in the same magnetic order, the pressure changes by +0.26 and −0.21 GPa, which is a bulk modulus of 11.8 GPa. Each 1% of volume changes a by 0.24%, b by 0.34% and c by 0.42%, and the angles too.", "The r²SCAN+rVV10 gap changes by −7 meV when squeezed and by +6 meV when stretched, so dE/d ln V is 0.32 eV and dE/dP is −27.0 meV per GPa.", "The least direct gap changes by −5 meV when squeezed and by +4 meV when stretched, so its dE/d ln V is 0.23 eV and its dE/dP is −19.2 meV per GPa.", "The integral of the spin density's size, which is 0.10 μB per atom, changes by −0.04% when squeezed and by +0.04% when stretched, so d ln m/d ln V is 0.02. The net moment doesn't change.", "A slope of under 1 eV in the volume is within the method's error, so even its sign is unsure.", "The remaining notes are on the crystal's structure and ground state.", "The magnetic order is undecided, since the lowest states are too close to rank with confidence."]}, "run_times": {"this_property": ["r²SCAN+rVV10 relaxation in a fixed cell, 9 runs (42 atoms, 96 k-points, spin-polarised): from 65 s (1 step) to 4.7 min (6 steps) on 16 vCPUs, summing to 27 min.", "r²SCAN+rVV10 single point with band energies, 3 runs (42 atoms, 96 k-points, bands at 52 k-points, spin-polarised): 97 s to 2.0 min each on 16 vCPUs (Intel Xeon), summing to 5.5 min.", "Together these used 8.6 vCPU-hours."]}}